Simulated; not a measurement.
{"formula": "NaScGe2O6", "space_group": "C2/c", "property": "effective masses", "method": {"name": "r²SCAN without spin–orbit coupling or phonons, as the bare bands' conductivity masses, averaged over each edge's carriers at 300 K", "program": "The DFT code and BoltzTraP2 26.3.1", "known_error": "We have no test on bands as narrow as its holes', whose masses depend strongly on the functional, and whose real carriers often hop as small polarons, while in our tests the electrons' masses of 12 semiconductors were 8% off HSE06's."}, "notes": ["A carrier's mass is the harmonic mean over directions.", "The distance to the next band is the least at one k-point, among the states within 0.1 eV of the edge.", "Coordinates of k are in the reciprocal axes of the conventional cell.", "The remaining notes are on the crystal's structure and ground state.", "The gap in r²SCAN is typically 20 to 30% too narrow, by our tests."], "structure": {"cell": {"a": 10.213, "b": 9.132, "c": 5.583, "beta": 107.47}, "sites": [["Na", "4e", 0, 0.1977, 0.25], ["Sc", "4e", 0, 0.599, 0.25], ["Ge", "8f", 0.2107, 0.0917, 0.7586], ["O", "8f", 0.1104, 0.4185, 0.1379], ["O", "8f", 0.1397, 0.0088, 0.9773], ["O", "8f", 0.1408, 0.2635, 0.6882]], "relaxed_in": "r²SCAN", "starting_structure": "a measured one from the Crystallography Open Database"}, "values": {"electron_mass_mₑ": 0.5, "electron_masses_by_direction_mₑ": {"at 13° from the normal to the ab plane": 0.42, "at 13° from a": 0.49, "along b": 0.64}, "electron_density_of_states_mass_mₑ": 0.49, "effective_density_of_conduction_states_at_300_K_per_cm3": 8.7e+18, "conduction_bottom_at": "Γ", "distance_to_the_next_conduction_band_eV": 1.32, "hole_mass_mₑ": 4.5, "hole_masses_by_direction_mₑ": {"along b": 3.3, "at 9° from c": 4.0, "at 9° from the normal to the bc plane": 9.0}, "hole_density_of_states_mass_mₑ": 4.6, "effective_density_of_valence_states_at_300_K_per_cm3": 2.5e+20, "valence_top_at": "zone-boundary point k = (1, 0, 0)", "distance_to_the_next_valence_band_eV": 0.01}, "ground_state": {"method": "r²SCAN", "program": "dft", "energy_above_hull_meV_per_atom": 0, "magnetic_order": "none"}, "run_times": {"this_property": ["r²SCAN single point with band energies, 5 runs (20 atoms, 36 k-points): from 9 s (bands at 66 k-points) to 17 s (bands at 292 k-points) on 16 vCPUs (AMD EPYC), summing to 65 s.", "BoltzTraP2, band interpolation and Boltzmann transport (20 atoms, 7 bands, 544 irreducible k-points): 7 s on 4 vCPUs (AMD EPYC).", "Together these used 18 vCPU-minutes."]}}